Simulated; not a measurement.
{"formula": "Bi2Te2O7", "space_group": "C2/m", "property": "Seebeck coefficient against doping and temperature", "of": {"carriers": "holes"}, "method": {"name": "Boltzmann equation at a constant relaxation time, on r²SCAN's bands with spin–orbit coupling", "program": "The DFT code and BoltzTraP2 26.3.1", "known_error": "In our only tests with gaps over 1 eV in r²SCAN, on three oxides and TiCoSb, whose gaps reach 2.2 eV, it fell short of all 14 measured coefficients, typically by a third."}, "notes": ["BoltzTraP2 interpolated the bands from 328 k-points that symmetry leaves distinct, and misses further points near the edges by about 1 meV.", "Each mass is that of one parabolic band with as many holes and the same conductivity or Seebeck coefficient.", "The values without an axis are for grains of all orientations side by side. In so low a symmetry the axes are the conductivity's principal ones, which are found anew at each doping and temperature.", "While one sign of carrier conducts, the coefficient depends on how the relaxation time changes with energy, and not on its length. The second set of values has scattering in proportion to the density of states, which in doped crystals missed measurements by more, nearly always falling short, and sometimes had the wrong sign.", "The highest power factor is sought among the dopings of 10¹⁷ to 10²¹ per cm³ that give the coefficient the carriers' own sign, and leave the Fermi level within 0.5 eV of the gap.", "Doping only moves the Fermi level in the static crystal's bands, which is crude at 10²¹ per cm³. Phonon drag and polarons are left out, and whether the crystal can be so doped or so heated isn't calculated.", "The remaining notes are on the crystal's structure and ground state.", "With spin–orbit coupling a gap in r²SCAN is usually too narrow, so it needn't be nearer the real one than the gap without."], "values": {"net_doping_per_cm3": [1e+18, 1e+19, 1e+20, 1e+21], "seebeck_coefficient_microvolt_per_K": {"300 K": [656, 458, 261, 79], "600 K": [719, 520, 322, 128], "900 K": [753, 555, 357, 160]}, "seebeck_coefficient_with_scattering_by_density_of_states_microvolt_per_K": {"300 K": [620, 422, 230, 58], "600 K": [692, 494, 296, 105], "900 K": [728, 530, 332, 136]}, "seebeck_coefficient_by_axis_microvolt_per_K": {"best conducting": {"300 K": [662, 464, 267, 88], "600 K": [729, 530, 332, 139], "900 K": [761, 562, 364, 166]}, "second": {"300 K": [651, 453, 255, 65], "600 K": [703, 504, 306, 106], "900 K": [738, 540, 341, 146]}, "third": {"300 K": [644, 446, 252, 92], "600 K": [730, 532, 336, 150], "900 K": [771, 573, 375, 181]}}, "conductivity_over_relaxation_time_1e18_per_ohm_m_s": {"300 K": [0.017, 0.17, 1.6, 14], "600 K": [0.014, 0.14, 1.4, 12], "900 K": [0.012, 0.12, 1.2, 10]}, "conductivity_over_relaxation_time_by_axis_1e18_per_ohm_m_s": {"best conducting": {"300 K": [0.025, 0.25, 2.5, 23], "600 K": [0.022, 0.22, 2.2, 21], "900 K": [0.02, 0.2, 2.0, 18]}, "second": {"300 K": [0.021, 0.21, 2.1, 17], "600 K": [0.016, 0.16, 1.6, 13], "900 K": [0.013, 0.13, 1.2, 10]}, "third": {"300 K": [0.0039, 0.039, 0.38, 3.2], "600 K": [0.0033, 0.033, 0.33, 3.1], "900 K": [0.003, 0.03, 0.3, 2.8]}}, "fermi_level_below_the_valence_band_top_eV": {"300 K": [-0.14, -0.08, -0.01, 0.09], "600 K": [-0.33, -0.21, -0.08, 0.07], "900 K": [-0.53, -0.35, -0.17, 0.03]}, "conductivity_mass_in_electron_masses": {"300 K": [1.7, 1.7, 1.7, 2.0], "600 K": [2.0, 2.0, 2.0, 2.3], "900 K": [2.4, 2.4, 2.4, 2.7]}, "seebeck_mass_in_electron_masses": {"300 K": [3.5, 3.5, 3.4, 2.7], "600 K": [2.9, 2.9, 2.8, 2.5], "900 K": [2.5, 2.5, 2.5, 2.2]}, "highest_power_factor_over_relaxation_time_1e10_W_per_m_K2_s": {"300 K": 14, "600 K": 23, "900 K": 27}, "doping_at_that_power_factor_per_cm3": {"300 K": 3e+20, "600 K": 5e+20, "900 K": 7e+20}, "seebeck_coefficient_at_that_power_factor_microvolt_per_K": {"300 K": 169, "600 K": 182, "900 K": 186}, "gap_of_these_bands_eV": 2.73}, "structure": {"cell": {"a": 8.161, "b": 7.837, "c": 5.853, "beta": 98.38}, "sites": [["Bi", "4g", 0, 0.277, 0], ["Te", "4i", 0.2463, 0, 0.5756], ["O", "2c", 0, 0, 0.5], ["O", "4i", 0.4999, 0, 0.2273], ["O", "8j", 0.2331, 0.1877, 0.7768]], "relaxed_in": "r²SCAN", "starting_structure": "a calculated one from the Alexandria database"}, "ground_state": {"method": "r²SCAN", "program": "dft", "energy_above_hull_meV_per_atom": 52, "magnetic_order": "none"}, "notes_on_the_results": {"notes": ["The bands have a gap of 2.73 eV, against a gap of 2.95 eV without spin–orbit coupling.", "Within 0.3 eV of their top, the valence bands have maxima at the zone-boundary point k = (0.5, 0.5, −0.5) (2 valleys). Here k is in the reciprocal axes of the conventional cell. Valleys with a barrier of under 15 meV between them count as one.", "The remaining notes are on the crystal's structure and ground state.", "The crystal lies 52 meV per atom above another structure of this formula, one from the Materials Project in space group Pbcn.", "Without spin–orbit coupling, a wide gap in r²SCAN of an oxide of Bi is typically within about 10% of the measured edge of absorption."]}, "run_times": {"this_property": ["r²SCAN+SOC single point with band energies, 2 runs (11 atoms, 45 k-points): 20 s (bands at 72 k-points) and 43 s (bands at 296 k-points) on 16 vCPUs (AMD EPYC).", "BoltzTraP2, band interpolation and Boltzmann transport (11 atoms, 7 bands, 328 irreducible k-points): 5 s on 4 vCPUs (AMD EPYC).", "BoltzTraP2, band interpolation and search for valleys (11 atoms, 7 bands, 328 irreducible k-points): 3 s on 4 vCPUs (AMD EPYC).", "Together these used 17 vCPU-minutes."]}}